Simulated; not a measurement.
{"formula": "MnSn2NbO8", "space_group": "Cmmm", "property": "surface energy and band edges", "of": {"face": "(0 1 0)", "termination": "2 O, with MnSn2NbO4 at 1.33 Å beneath it as cut"}, "method": {"name": "r²SCAN+U (U = 1.7 eV on Mn) on a slab", "program": "dft", "known_error": "Magnets with a gap are untested, and on ten faces of other crystals ionisation energies were on average 0.8 eV too low in r²SCAN and 0.4 eV off in HSE06, and up to 1.7 and 1.1 too low. No slab in those tests had a U."}, "notes": ["The slab was started in the crystal's magnetic order, and no other was tried at the face.", "The band edges are the crystal's own, and leave out the face's states in the gap.", "The moments are sizes, for each element's outermost atoms, however deep those lie. Each is within a sphere whose radius is about 0.4 of its atom's shortest bond, so a change in that bond at the face changes the value by that alone.", "The cut breaks 4.7 Mn–O (1.93 Å) and 4.7 Nb–O (1.99 Å) bonds per nm², for the two new faces together.", "The slab is bare and stoichiometric. A learned potential (PET-OMat) chose its cut and starting positions, from which r²SCAN+U relaxed it, with its middle held. A reconstruction may have been missed.", "The values leave out spin–orbit coupling.", "The remaining notes are on the crystal's structure and ground state.", "In our tests on oxides, the gap in r²SCAN with a U missed measured ones by 0.5 eV on average, and was about as often too wide as too narrow.", "r²SCAN+U can choose the wrong magnetic order, or give one to a crystal that really has none."], "caution": "Some of these results are doubtful; see the notes after them.", "values": {"surface_energy_J_per_m2": 1.08, "ionisation_energy_eV": 7.11, "electron_affinity_eV": 6.33, "gap_at_face_eV": 0.49, "empty_surface_states_below_conduction_bottom_eV": 0.3, "tensile_surface_stress_averaged_over_directions_N_per_m": 2.3, "outer_atoms_move_out_from_slab_middle_A": {"O": 0.05}, "moment_within_spheres_of_topmost_atoms_μB": {"Mn": 3.55}, "their_moment_within_spheres_in_the_crystal_μB": {"Mn": 3.38}}, "structure": {"cell": {"a": 6.693, "b": 6.574, "c": 6.323}, "sites": [["Mn", "2a", 0, 0, 0], ["Sn", "4l", 0, 0.5, 0.2469], ["Nb", "2d", 0, 0, 0.5], ["O", "4i", 0, 0.2941, 0], ["O", "4j", 0, 0.3023, 0.5], ["O", "8o", 0.1936, 0, 0.2631]], "relaxed_in": "r²SCAN+U (U = 1.7 eV on Mn)", "starting_structure": "a calculated one from the Alexandria database", "slab": {"atoms": 144, "thickness_A": 19.7, "surface_cell": {"a": 9.21, "b": 9.21, "gamma": 86.7}}}, "ground_state": {"method": "r²SCAN+U", "program": "dft", "energy_above_hull_meV_per_atom": 48, "magnetic_order": "antiferromagnetic"}, "notes_on_the_results": {"notes": ["Shaken and relaxed in DFT, the crystal itself gains a little by distorting, which may have lowered this surface energy by up to 0.05 J/m².", "A calculation of the band edges in HSE06 failed.", "In the slab's middle, the orbitals that have a U started from the crystal's own filling. Near its faces they went on from a thinner slab's, which had started from that too. The free atoms were slightly shaken. Some or all of the outer Mn ions ended in another filling than the crystal's. The outer ions' other fillings weren't searched, and one may lie lower."]}, "run_times": {"this_property": ["The learned potential PET-OMat, first guess at the structure, which DFT may not use (24 atoms): 10 s on 4 vCPUs (AMD EPYC).", "The learned potential PET-OMat, screening and relaxations of candidate slabs, 4 runs: from 1.9 min (at most 96 atoms, 1 face) to 6.6 min (at most 96 atoms, 8 faces) on 16 vCPUs (AMD EPYC), summing to 19 min.", "r²SCAN+U relaxation in a fixed cell, 8 runs (spin-polarised): from 3.0 min (48 atoms, 60 k-points, 9 steps) to 19 min (144 atoms, 9 k-points, cell with vacuum, 11 steps) on 16 vCPUs (AMD EPYC), summing to 58 min.", "r²SCAN+U single point, 16 runs (spin-polarised): from 23 s (24 atoms, 176 k-points) to 11 min (144 atoms, 12 k-points, cell with vacuum) on 16 vCPUs (AMD EPYC), summing to 61 min.", "r²SCAN+U single point (144 atoms, 42 k-points, spin-polarised, cell with vacuum): 24 min on 32 vCPUs (AMD EPYC).", "r²SCAN+U single point with band energies, 3 runs (spin-polarised): from 13 s (24 atoms, 90 k-points, bands at 1 k-point) to 15 min (144 atoms, 16 k-points, bands at 14 k-points, cell with vacuum) on 16 vCPUs (AMD EPYC), summing to 29 min.", "r²SCAN+U single point with band energies (24 atoms, 30 k-points, bands at 1 k-point, spin-polarised): 23 s on 4 vCPUs (AMD EPYC).", "HSE06 single point with band energies (24 atoms, 30 k-points, bands at 5 k-points, spin-polarised): 57 s on 16 vCPUs (AMD EPYC).", "HSE06 single point, unfinished, 2 runs (96 atoms, 4 k-points, spin-polarised, cell with vacuum): 7.5 to 15 h each on 32 vCPUs (AMD EPYC).", "Together these used 778 vCPU-hours.", "These runs were for 4 cuts of its faces together."]}}